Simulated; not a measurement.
{"formula": "Ag2NiGaF7", "space_group": "Imma", "property": "Bader charges", "method": {"name": "r²SCAN+U (U = 2.4 eV on Ni), with Bader's analysis of the density", "program": "our DFT code", "known_error": "In our tests on over 100 crystals, our DFT code's and VASP's mean charges of an element differed by 0.01 e in the median, and by about 0.3 e at most, in perchlorates, where our DFT code's match a calculation with all the electrons."}, "notes": ["A Bader charge is not an oxidation state: in a salt it's usually smaller, and in an alloy it also counts how the atoms share the space.", "Our own script averages the atoms' charges, and gives any maximum of the density on a bond between two like atoms of a non-metal or metalloid to those atoms.", "The remaining notes are on the crystal's structure and ground state.", "In our tests on five chlorides and bromides, the gap in r²SCAN with a U was up to 1.5 eV too narrow. We have tested no fluoride, whose gap may be several eV too narrow.", "r²SCAN+U can choose the wrong magnetic order, or give one to a crystal that really has none."], "structure": {"cell": {"a": 7.264, "b": 10.22, "c": 7.688}, "sites": [["Ag", "4a", 0, 0, 0], ["Ag", "4c", 0.25, 0.25, 0.25], ["Ni", "4d", 0.25, 0.25, 0.75], ["Ga", "4b", 0, 0, 0.5], ["F", "4e", 0, 0.25, 0.8532], ["F", "8h", 0, 0.0906, 0.2832], ["F", "16j", 0.1892, 0.114, 0.5715]], "relaxed_in": "r²SCAN+U (U = 2.4 eV on Ni)", "starting_structure": "a calculated one from the Materials Cloud three-dimensional crystals database, as copied in the data set Massive Atomic Diversity"}, "values": {"mean_charges_e": {"Ag": 0.81, "Ni": 1.52, "Ga": 2.21, "F": -0.76}, "mean_basin_volumes_Å3": {"Ag": 19.4, "Ni": 8.6, "Ga": 6.4, "F": 12.7}}, "ground_state": {"method": "r²SCAN+U", "program": "our DFT code", "energy_above_hull_meV_per_atom": 2, "magnetic_order": "antiferromagnetic"}, "run_times": {"this_property": ["Our DFT code, r²SCAN+U single point with Bader charges (22 atoms, 5×5×5 k-mesh, spin-polarised): 45 s on 16 vCPUs (AMD EPYC)."]}}